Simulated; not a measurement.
{"formula": "MnInBr2Cl", "space_group": "P2_1/m", "property": "one free layer's structure and bands, and the energy to peel it off the crystal", "method": {"name": "r²SCAN+U+rVV10 (U = 1.7 eV on Mn), with HSE06 for the gap that is marked so", "program": "dft", "known_error": "Layers with moments or a Hubbard U are all but untested against measurement, and in our tests of r²SCAN+rVV10 on others its exfoliation energies lay within the wide scatter of measurements for three crystals and 35% under the one measurement for a fourth, the gaps of 11 monolayers were on average a fifth narrower than tunnelling spectra give on a substrate (which itself narrows them), and the ionisation energies of three dichalcogenides were within 0.15 eV of the usual values on a substrate, so that with the narrow gaps their affinities came out 0.4 to 0.6 eV too large, while wide-gap BN's ionisation energy was 1.5 eV too small. Those tests were all without HSE06."}, "notes": ["The gap is called direct or indirect in the zone of the layer's magnetic cell.", "X lies along the layer's a, and Y along its b.", "The layer's gap and levels depend on the Hubbard U, and on the program: in our tests on three such layers, two programs' gaps differed by 0.03 to 0.5 eV.", "The layer's values leave out spin–orbit coupling.", "The free layer keeps the order of spins that it has within the crystal, and no other was tried.", "The shortest contact between the crystal's layers is Br–Br.", "The layer was relaxed with about 14 Å of vacuum between its images, keeping its symmetry, and wasn't tested for distortions or unstable vibrations. Its cell is converged to about 0.3% by its stress, with any steps made between relaxations in fixed cells.", "The space group and the ground state are the bulk crystal's, as are the sizes of the errors in the later notes, though their warnings about the method hold for the layer too.", "The remaining notes are on the crystal's structure and ground state.", "In our tests on five chlorides and bromides, the gap in r²SCAN with a U was up to 1.5 eV too narrow.", "r²SCAN+U+rVV10 can choose the wrong magnetic order, or give one to a crystal that really has none."], "caution": "Some of these results are doubtful; see the notes after them.", "structure": {"free_layer": {"layer_group_in_its_standard_setting": "p2_1/m11", "cell": {"a": 3.879, "b": 21.425, "gamma": 90.0}, "columns": ["element", "x", "y", "height_Å", "moment_within_its_sphere_μB"], "atoms": [["Mn", 0.75, 0.0758, -0.421, -4.48], ["Mn", 0.75, 0.5758, -0.421, 4.48], ["Mn", 0.25, 0.4242, 0.421, 4.48], ["Mn", 0.25, 0.9242, 0.421, -4.48], ["In", 0.75, 0.2387, -2.109, 0.0], ["In", 0.75, 0.7387, -2.109, 0.0], ["In", 0.25, 0.2613, 2.109, 0.0], ["In", 0.25, 0.7613, 2.109, 0.0], ["Br", 0.25, 0.1105, -2.138, -0.04], ["Br", 0.25, 0.6106, -2.138, 0.04], ["Br", 0.75, 0.4577, -1.335, 0.06], ["Br", 0.75, 0.9577, -1.335, -0.06], ["Br", 0.25, 0.0423, 1.335, -0.06], ["Br", 0.25, 0.5423, 1.335, 0.06], ["Br", 0.75, 0.3895, 2.138, 0.04], ["Br", 0.75, 0.8894, 2.138, -0.04], ["Cl", 0.25, 0.3145, -0.507, 0.02], ["Cl", 0.25, 0.8145, -0.507, -0.02], ["Cl", 0.75, 0.1855, 0.507, -0.02], ["Cl", 0.75, 0.6855, 0.507, 0.02]], "relaxed_in": "r²SCAN+U+rVV10 (U = 1.7 eV on Mn)"}, "bulk_crystal": {"cell": {"a": 8.622, "b": 3.933, "c": 8.91, "beta": 104.28}, "sites": [["Mn", "2e", 0.1761, 0.25, 0.1399], ["In", "2e", 0.6434, 0.25, 0.3251], ["Br", "2e", 0.0322, 0.25, 0.8266], ["Br", "2e", 0.6328, 0.25, 0.9106], ["Cl", "2e", 0.3207, 0.25, 0.4166]], "relaxed_in": "r²SCAN+U+rVV10 (U = 1.7 eV on Mn)", "starting_structure": "a calculated one from the Alexandria database"}}, "values": {"exfoliation_energy_meV_per_Å2": 13.3, "exfoliation_energy_meV_per_atom": 56, "layer_band_gap_eV": 3.19, "layer_gap_is_direct": false, "layer_least_direct_gap_eV": 3.36, "layer_valence_top_at": "a point 0.4 of the way from Γ to X", "layer_conduction_bottom_at": "X", "layer_band_gap_hse06_eV": 3.64, "layer_ionisation_energy_eV": 6.32, "layer_electron_affinity_eV": 3.12, "layer_magnetic_order": "antiferromagnetic", "layer_thickness_between_outermost_nuclei_Å": 4.28, "layer_strain_when_freed_percent": {"least": -1.4, "greatest": -0.5}, "layer_spacing_in_the_crystal_Å": 6.92, "shortest_contact_between_layers_Å": 3.67}, "ground_state": {"method": "r²SCAN+U+rVV10", "program": "dft", "energy_above_hull_meV_per_atom": 45, "magnetic_order": "antiferromagnetic"}, "notes_on_the_results": {"notes": ["Where the edges lie is less sure than the gap, since other valleys may come close.", "In HSE06, by the DFT code, at the same positions and without spin–orbit coupling, the layer's gap is 3.64 eV. The crystal's gap in HSE06 is 3.54 eV.", "The cell given is the layer's magnetic one, with 2 times the area of its chemical cell."]}, "run_times": {"this_property": ["r²SCAN+U+rVV10 single point, 8 runs (20 atoms, spin-polarised): from 12 s (48 k-points) to 37 s (12 k-points, cell with vacuum) on 16 vCPUs (Intel Xeon), summing to 3.0 min.", "r²SCAN+U+rVV10 relaxation in a fixed cell, 4 runs (20 atoms, 12 k-points, spin-polarised, cell with vacuum): from 36 s to 55 s (both of those: 5 steps) on 16 vCPUs (Intel Xeon), summing to 2.9 min.", "r²SCAN+U+rVV10 single point with band energies, 5 runs (20 atoms, 12 k-points, spin-polarised, cell with vacuum): from 28 s (bands at 10 k-points) to 3.9 min (bands at 64 k-points) on 16 vCPUs (Intel Xeon), summing to 9.4 min.", "HSE06 single point with band energies (20 atoms, 5 k-points, bands at 6 k-points, spin-polarised, cell with vacuum): 2.1 min on 32 vCPUs (Intel Xeon).", "HSE06 single point with band energies (20 atoms, 15 k-points, bands at 5 k-points, spin-polarised): 52 s on 16 vCPUs (Intel Xeon).", "PBEsol+U single point (20 atoms, 4 k-points, spin-polarised, cell with vacuum): 29 s on 4 vCPUs (Intel Xeon).", "HSE06 single point (20 atoms, 5 k-points, spin-polarised, cell with vacuum): 28 s on 32 vCPUs (Intel Xeon).", "Together these used 5.7 vCPU-hours."]}}